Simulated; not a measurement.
{"step": "Mo(NH2)F5* → Mo(NH)F5* + H*", "face": "β-Mo₂N(001)", "about": "Part of a network of reactions for the thermal atomic layer deposition of Mo2N on itself. The slab was cut from the crystal at rev-vdW-DF2's lattice (a = 4.244, c = 7.987 Å), and is 10.3 Å thick, with its lowest 67% of atoms held and Mo and N outermost. In rev-vdW-DF2 it had the lowest surface energy of 12 endings with the film's own formula, of 8 low-index faces that aren't polar, each in its smallest cell. In rev-vdW-DF2's tests of this slab with Cl, CO and an adatom, a finer k-mesh than the energies' moved an energy of adsorption by up to 0.03 eV (1.3%), a wider cell (where the site was the same) by 0.01 eV (0.4%), and more held layers by 0.01 eV (0.6%), where the percentages are of those energies' mean size. In rev-vdW-DF2 3.5% of the bulk crystal's phonon modes are imaginary, down to 125i cm⁻¹, so it may distort, though this slab didn't. By that functional's static energies this ending would take up more N wherever the film is stable, so a lone fragment here binds to a face that would probably be partly covered. Vibrations are taken on a rigid slab, so by the reduced mass the stretch of a bond to one of its N, other than H's, can be a quarter or more too low. The film is taken to be this form of the crystal, though it may grow in another, or be amorphous.", "method": "Plane-wave PAW DFT in our DFT code. rev-vdW-DF2 made the structures and vibrations, from starts that learned potentials proposed, and r²SCAN+rVV10, optB88-vdW and RPBE are single points on those structures. optB88-vdW is close kin to rev-vdW-DF2, so their agreement shows little, and RPBE has no dispersion, so it binds large fragments too weakly. A star marks what is adsorbed. Each fragment is alone in its cell on a clean face, where a film that grows is crowded and rough. Energies are electronic, with no zero-point energy unless they say so. The slab is Mo72N36, with its lowest 72 atoms held, in a cell of 1.08 nm² by 27.5 Å, with a dipole correction. Its k-mesh is 2×2 shifted for structures and 3×3 shifted for energies, which are extrapolated from a Gaussian smearing of 0.2 eV. Each energy had a search for lower electronic states. rev-vdW-DF2's also tested for a magnet, and the other methods have spin only where it found one. Wavenumbers are with the slab held still, so by the reduced mass the stretch of a bond to one of its atoms is too low, by up to about half where that atom is much the lighter. Reactants and products are each at their lowest found, and apart, from runs that aren't among those timed here. Atoms count as bonded within 1.22 times the sum of their covalent radii plus 0.1 Å, and hollows of different stacking aren't told apart.", "search": "The learned potential PET-MAD began 18 scans and 40 guesses with the bonds half made, and refined the lowest, which it also tried at 24 other places. Another learned potential climbed from 32 copies of the lowest tops. DFT tried 4 of the lowest paths, and a lower one may exist. Moves between sites and conformers are taken to be faster than the step. One calculator jumped between all these structures, which is the likely cause of any warning on its trajectory's energy.", "known_errors": ["Against 15 barriers of small molecules on Ru, Rh, Ir and NiAl, derived from measurements (three are those of functionals that match molecular beams, one of them RPBE), the mean absolute error was 0.41 eV (46% of the mean size) in rev-vdW-DF2, 0.50 (55%) in r²SCAN+rVV10, 0.35 (39%) in optB88-vdW and 0.16 (18%) in RPBE. On average rev-vdW-DF2 put the 7 from the gas 0.56 eV (77%) too low, the 5 splittings on the surface 0.29 eV (31%) too low and the 3 recombinations 0.28 eV (22%) too high. In rev-vdW-DF2, 29 differences between them of over 0.2 eV (0.87 on average) were 58% off, and 86% had the right sign. So rev-vdW-DF2 missed our pass mark (0.2 eV and 25%, with differences under 50% off and 85% right in sign). RPBE met it. Trends between faces are barely tested. No measured case had a halogen, a precursor or a large ligand, or was on Mo or a silicide.", "In all 26 whole reactions that were checked against tabulated enthalpies (of metal halides, carbonyls and RuO₄), all four methods put the way from the gaseous precursor to the film too far uphill, by a mean 1.6 to 1.9 eV a molecule (47% to 57% of the mean size). Their spread doesn't show this error, and how it's shared among the steps is unknown.", "A random 162 steps were searched again on PET-MAD alone, about three times as hard and from another seed. In rev-vdW-DF2 its top was over 0.1 eV lower (about 14% of a typical barrier) in 24, and that much higher in 11. Only 10 of the lower ones were converged saddles that lead to the products, and those were at most 0.5 eV lower.", "As a test of the program alone, VASP made r²SCAN+rVV10 single points on the same structures for 1099 steps of smaller fragments without spin. Its barriers differed from our DFT code's by a mean 0.004 eV (0.6% of their mean size), and by at most 0.03."], "outcome": "The top is a saddle that was converged on DFT's forces, with a negative curvature along its mode. DFT relaxations from its two sides gave the structures before and after it. Those could stop at 0.05 eV/Å, so either may be a shelf and no true minimum.", "top_above_the_reactants_eV": {"rev-vdW-DF2": 1.2, "r²SCAN+rVV10": 1.45, "optB88-vdW": 1.26, "RPBE": 1.28, "range": "0.25 eV, 19% of their mean size (0.25 eV without RPBE)"}, "reaction_energy_eV": {"rev-vdW-DF2": -0.06, "r²SCAN+rVV10": 0.13, "optB88-vdW": 0.01, "RPBE": 0.05, "range": "0.19 eV, of values near zero (0.19 eV without RPBE)", "signs": "differ"}, "rates": {"about": "By transition-state theory, at kT/h over the highest in free energy of the top and the two sides, with no tunnelling, diffusion or count of equivalent paths. Where two fragments meet, a constant is per site, and is to be multiplied by both coverages. The adsorbate's atoms vibrate harmonically on a rigid slab, with imaginary modes and those under 50 cm⁻¹ raised to that, which understates the entropy of what is loosely bound.", "°C": [200, 300, 400], "forward": {"rev-vdW-DF2_zero_point_change_to_the_top_eV": -0.2, "rev-vdW-DF2_prefactor_over_the_top_at_300_°C_per_s": "5.8e+12", "log10_rate_constant_per_s": {"rev-vdW-DF2": [2.0, 3.9, 5.3], "r²SCAN+rVV10": [-0.6, 1.8, 3.5], "optB88-vdW": [1.4, 3.5, 4.9], "RPBE": [1.2, 3.2, 4.7], "range": [2.6, 2.1, 1.8], "range_without_RPBE": [2.6, 2.1, 1.8]}}, "backward": {"rev-vdW-DF2_zero_point_change_to_the_top_eV": 0.01, "rev-vdW-DF2_prefactor_over_the_top_at_300_°C_per_s": "6.5e+12", "log10_rate_constant_per_s": {"rev-vdW-DF2": [-0.8, 1.6, 3.3], "r²SCAN+rVV10": [-1.4, 1.1, 2.8], "optB88-vdW": [-0.7, 1.7, 3.4], "RPBE": [-0.4, 1.9, 3.5], "range": [1.0, 0.8, 0.7], "range_without_RPBE": [0.7, 0.6, 0.6]}}}, "in_rev-vdW-DF2": {"apart": {"Mo(NH2)F5*": "Mo to 2 Mo; F to 1 Mo (×3); N to 1 Mo", "Mo(NH)F5*": "Mo to 2 Mo; F to 1 Mo (×3); N to 1 Mo", "H*": "H to 4 Mo"}, "along_the_path": {"before": {"eV_against_the_top_on_the_structures_mesh": -1.16, "parting_N7–H9_Å": 1.03, "bonded": "Mo to 4 Mo; F to 1 Mo (×3); N to 1 Mo"}, "top": {"eV_against_the_top_on_the_structures_mesh": 0.0, "parting_N7–H9_Å": 1.4, "bonded": "Mo to 3 Mo; F to 1 Mo (×3); N to 1 Mo; H to 1 Mo"}, "after": {"eV_against_the_top_on_the_structures_mesh": -1.16, "parting_N7–H9_Å": 2.81, "bonded": "Mo to 2 Mo; F to 1 Mo (×3); N to 1 Mo; H to 4 Mo"}}, "at_the_top": {"bonds_to_the_slab_Å": {"Mo1–Mo(s)": [3.18, 3.4, 3.41], "F3–Mo(s)": [2.12], "F4–Mo(s)": [2.01], "F5–Mo(s)": [2.04], "N7–Mo(s)": [2.13], "H9–Mo(s)": [1.92]}, "own_bonds_Å": {"Mo1–F2": 1.91, "Mo1–F3": 2.17, "Mo1–F4": 2.13, "Mo1–F5": 2.09, "Mo1–F6": 1.87, "Mo1–N7": 1.91, "N7–H8": 1.03}, "bader_charge_e": -1.59, "bader_charges_e": {"Mo1": 2.29, "F2": -0.58, "F3": -0.7, "F4": -0.68, "F5": -0.68, "F6": -0.55, "N7": -1.08, "H8": 0.38, "H9": 0.0}, "work_function_eV": {"clean": 4.15, "with_it": 5.44}, "d_band_centre_of_the_bonded_atoms_when_clean_eV": -0.3, "moment_of_the_cell_μB": 0.76, "largest_move_of_a_slab_atom_Å": 0.17, "wavenumbers_cm-1": "1319i 16 55 84 121 148 162 192 200 246 262 267 294 322 333 365 452 461 497 563 589 634 664 754 1045 1315 3281", "structure_Å": "Mo1 0.00 0.00 2.43; F2 1.26 -0.38 3.80; F3 -1.46 -1.48 1.81; F4 -1.62 1.21 1.77; F5 1.10 -1.66 1.80; F6 -1.04 0.47 3.91; N7 1.33 1.27 1.91; H8 2.21 1.25 2.44; H9 1.57 2.47 1.22; Mo(s) 1.26 1.24 -0.22; Mo(s) -1.76 1.19 -0.24; Mo(s) 1.21 -1.75 -0.23; Mo(s) -1.75 -1.74 -0.27"}}, "doubts": ["Some of these results are doubtful; see the notes after them."], "notes_on_the_results": {"doubts": ["Mo(NH2)F5* has a moment in r²SCAN+rVV10 that differs from rev-vdW-DF2's by over 2 μB, so that energy may include the slab's own magnetism.", "Mo(NH)F5* has a moment in r²SCAN+rVV10 that differs from rev-vdW-DF2's by over 2 μB, so that energy may include the slab's own magnetism.", "The top has a moment in r²SCAN+rVV10 that differs from rev-vdW-DF2's by over 2 μB, so that energy may include the slab's own magnetism."]}, "run_times": ["a search for a fragment's poses with the learned potential PET-MAD (117 atoms): 1,730 s on 16 vCPUs (Intel Xeon).", "a search for a step's saddles with the learned potential PET-MAD (117 atoms): 559 s on 16 vCPUs (AMD EPYC).", "rev-vdW-DF2 search for a saddle and its ends in our DFT code, with the learned potential PET-MAD choosing the steps, 2 runs (117 atoms): 2,086 to 2,636 s each on 16 vCPUs (AMD EPYC, Intel Xeon).", "rev-vdW-DF2 relaxation of a slab in our DFT code (108 atoms): 56 s on 16 vCPUs (AMD EPYC).", "rev-vdW-DF2 single point on a slab in our DFT code, with a search for lower electronic states, 2 runs (108 atoms): 31 to 1,487 s each on 16 vCPUs (AMD EPYC, Intel Xeon).", "r²SCAN+rVV10 single point on a slab in our DFT code, with a search for lower electronic states (108 atoms): 227 s on 16 vCPUs (AMD EPYC).", "optB88-vdW single point on a slab in our DFT code, with a search for lower electronic states (108 atoms): 95 s on 16 vCPUs (Intel Xeon).", "RPBE single point on a slab in our DFT code, with a search for lower electronic states (108 atoms): 122 s on 16 vCPUs (Intel Xeon).", "searches for saddles and their ends with a learned potential, and not DFT (117 atoms): 22 s on one shared H100.", "rev-vdW-DF2 single point on a slab in our DFT code, with a search for lower electronic states (117 atoms): 976 s on 32 vCPUs (Intel Xeon).", "r²SCAN+rVV10 single point on a slab in our DFT code, with a search for lower electronic states (117 atoms): 1,652 s on 32 vCPUs (AMD EPYC).", "optB88-vdW single point on a slab in our DFT code, with a search for lower electronic states (117 atoms): 197 s on 32 vCPUs (AMD EPYC).", "RPBE single point on a slab in our DFT code, with a search for lower electronic states (117 atoms): 1,040 s on 32 vCPUs (Intel Xeon).", "rev-vdW-DF2 force constants of an adsorbate by finite differences in our DFT code, 2 runs (117 atoms): 966 to 2,628 s each on 16 vCPUs (Intel Xeon)."]}